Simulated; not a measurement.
{"formula": "PdTiF6", "space_group": "R-3", "property": "lattice thermal conductivity", "of": {"temperature_K": 300}, "method": {"name": "the phonons' Boltzmann equation with three-phonon, four-phonon and isotope scattering but none by spins, and wave-like tunnelling between branches, on forces from r²SCAN", "program": "The DFT code, phono3py 4.13 and FourPhonon 1.3, with our own scripts for the force constants", "known_error": "In our test of r²SCAN near 300 K on 44 crystals that are bonded in three dimensions, it lay typically 13% above single crystals' measured values and 50% above polycrystals', and one in ten was off by a factor of 2. None of those was a metal or a magnet, or held hydrogen."}, "notes": ["The crystal is taken as perfectly ordered, and any mixing of its elements on one kind of site, as in a solid solution, would usually lower the conductivity, and greatly if their masses differ widely.", "The conductivity is a mean over directions, for the perfect lattice as it is at 0 K, whether or not that survives to this temperature.", "The force constants were fitted to the forces in 84 randomly displaced supercells, with Born charges found by perturbation theory with PBEsol+U, on the crystal as relaxed in that, with a U of 3.5 eV on Pd.", "The strongest bonds set the cubic forces' share, which says little of a loosely held atom.", "The carriers' medians are weighted by the heat that each mode carries, and that of the free path needn't be the product of the other two. These medians follow whichever modes still carry the heat, so more scattering can raise them.", "Branches are counted from the lowest at each wavevector.", "The phonons' mesh has 1,089 wavevectors, and a listed mode's share of the heat is that of all its equivalent wavevectors together. The modes nearest Γ also stand for the longer waves that the mesh misses, so their shares, and those of the lowest frequencies, depend on the mesh. The four-phonon rates are sampled at random, so the lifetime and share of a mode that is scattered mostly that way can be far off.", "Tunnelling between branches is in the conductivity, and is left out of the shares of the heat and of the medians.", "The heat capacity and the diffusivity too are the vibrations' alone.", "Wavevectors q are in the reciprocal axes of the conventional cell.", "The remaining notes are on the crystal's structure and ground state.", "r²SCAN can choose the wrong magnetic order, or give one to a crystal that really has none."], "caution": "The crystal's structure or ground state is in some doubt; see the notes after the results.", "structure": {"cell": {"a": 5.152, "c": 14.113}, "sites": [["Pd", "3a", 0, 0, 0], ["Ti", "3b", 0, 0, 0.5], ["F", "18f", 0.0276, 0.3801, 0.2435]], "relaxed_in": "r²SCAN", "starting_structure": "a calculated one, made by putting other elements into a structure from the Materials Project or the Crystallography Open Database and relaxing it with the learned potential PET-OMat"}, "values": {"conductivity_W_per_m_K": 4.8, "conductivity_by_axis_W_per_m_K": {"a": 4.2, "b": 4.2, "c": 5.9}, "isotopically_pure_conductivity_W_per_m_K": 4.8, "conductivity_in_100_nm_grains_W_per_m_K": 3.6, "conductivity_by_axis_within_one_100_nm_grain_W_per_m_K": {"a": 3.2, "b": 3.2, "c": 4.3}, "frequency_below_which_heat_is_carried_in_100_nm_grains_cm-1": {"50%": 57, "90%": 153}, "percent_of_heat_by_the_lowest_three_branches_in_100_nm_grains": 84, "lattice_thermal_diffusivity_mm2_per_s": 1.9, "isochoric_heat_capacity_MJ_per_m3_K": 2.55, "heat_carriers": {"median_free_path_nm": 22, "median_speed_km_per_s": 2.9, "median_lifetime_ps": 7.4, "percent_of_heat_capacity_that_carries_half_the_heat": 1.5}, "frequency_below_which_heat_is_carried_cm-1": {"50%": 48, "90%": 124}, "percent_of_heat_by_frequency_cm-1": {"0 to 25": 20, "25 to 50": 34, "50 to 75": 26, "75 to 100": 8, "100 to 125": 2, "125 to 150": 2, "150 to 175": 2, "175 to 200": 1, "200 to 225": 1, "over 225": 5}, "percent_of_heat_by_branch": {"1": 40, "2": 33, "3": 14, "4": 1, "5": 1, "6": 1, "7 to 24": 9}, "modes_that_carry_the_most_heat": [{"branch": 1, "at": "q = (1/11, 0, 0)", "equivalent_wavevectors": 6, "frequency_cm-1": 12, "speed_km_per_s": 3.1, "lifetime_ps": 71, "percent_of_heat": 5.4}, {"branch": 2, "at": "q = (1/11, 0, 0)", "equivalent_wavevectors": 6, "frequency_cm-1": 19, "speed_km_per_s": 3.9, "lifetime_ps": 35, "percent_of_heat": 4.2}, {"branch": 2, "at": "q = (0, 1/11, 1/3)", "equivalent_wavevectors": 6, "frequency_cm-1": 23, "speed_km_per_s": 3.6, "lifetime_ps": 32, "percent_of_heat": 3.2}, {"branch": 3, "at": "q = (1/11, 0, 0)", "equivalent_wavevectors": 6, "frequency_cm-1": 26, "speed_km_per_s": 4.5, "lifetime_ps": 17, "percent_of_heat": 2.6}, {"branch": 1, "at": "q = (0, 1/11, 1/3)", "equivalent_wavevectors": 6, "frequency_cm-1": 18, "speed_km_per_s": 2.3, "lifetime_ps": 55, "percent_of_heat": 2.3}, {"branch": 2, "at": "q = (1/11, 0, 1/3)", "equivalent_wavevectors": 6, "frequency_cm-1": 35, "speed_km_per_s": 4.2, "lifetime_ps": 10, "percent_of_heat": 1.4}, {"branch": 2, "at": "q = (1/11, 1/11, 1/3)", "equivalent_wavevectors": 6, "frequency_cm-1": 27, "speed_km_per_s": 3.2, "lifetime_ps": 23, "percent_of_heat": 1.4}, {"branch": 1, "at": "q = (1/11, 0, 1/3)", "equivalent_wavevectors": 6, "frequency_cm-1": 17, "speed_km_per_s": 1.7, "lifetime_ps": 63, "percent_of_heat": 1.3}], "heat_capacity_weighted_anharmonic_linewidth_percent_of_frequency": 3.3, "cubic_forces_at_classical_thermal_displacements_percent_of_harmonic": 21, "four_phonon_percent_of_heat_carrying_phonons_scattering": 18, "tunnelling_percent_of_conductivity": 6}, "ground_state": {"method": "r²SCAN", "program": "dft", "energy_above_hull_meV_per_atom": 0, "magnetic_order": "antiferromagnetic"}, "notes_on_the_results": {"notes": ["The forces are those of the antiferromagnetic state that was calculated, at 0 K. Its spins then have less symmetry than the crystal, so the fit averages the force constants over their domains, and misses the harmonic forces by 0.3%. Heat that the spins carry is left out, and so is their scattering of phonons. That scattering would lower the lattice's part, above all where the spins are disordered. In our test at 300 K, MnF₂, MnO and MnTe, and NiO and Fe₂O₃ with a U, came out at 0.7 to 1.4 times their measured conductivities, but Cr₂O₃ at 3.4 times.", "The conductivity would be 22% higher without four-phonon scattering, and 1% lower in the relaxation-time approximation.", "Our own correction for the longest sound waves, which phono3py's mesh samples poorly, gives 10% of the conductivity.", "The grains' walls are taken to scatter every phonon. The conductivity in grains includes 0.30 W/(m K) of tunnelling, which was calculated again with the walls' scattering added to the modes' widths. The values by axis within one grain include tunnelling.", "Tunnelling isn't calculated again for the mean values without four-phonon scattering and with one isotope of each element, but is held at 0.30 W/(m K).", "By the fitted force constants, the lowest optical mode at Γ is 118 cm⁻¹, with 100% of its kinetic energy on F; and the lowest mode of the waves that double the cell, at q = (0, 1/2, 1), is 60 cm⁻¹, with 51% of its kinetic energy on Pd, 32% on F and 17% on Ti. A mode can be low because its atoms are heavy, so these shares needn't show which atom is held most loosely.", "A separate calculation of its harmonic spectrum, by frozen waves, found no imaginary mode at its own wavevectors.", "The remaining notes are on the crystal's structure and ground state.", "Without a U, the gap in r²SCAN of a compound with moments on an open d shell can be several times too narrow."]}, "run_times": {"this_property": ["Drawing of randomly displaced supercells: 4 s on 4 vCPUs (AMD EPYC).", "r²SCAN single point, 82 runs (spin-polarised): from 20 s (48 atoms, 6 k-points) to 3.7 min (80 atoms, 6 k-points) on 4 vCPUs, summing to 90 min.", "r²SCAN single point, 4 runs (80 atoms, 6 k-points, spin-polarised): 3 to 4 s each on one H100 GPU, summing to 14 s.", "r²SCAN single point, 2 runs (80 atoms, 6 k-points, spin-polarised): 30 to 38 s each on 16 vCPUs (AMD EPYC).", "PBEsol+U single point, 2 runs (16 atoms, spin-polarised): 30 s (168 k-points) and 31 s (48 k-points) on 4 vCPUs (Intel Xeon).", "PBEsol+U relaxation (16 atoms, 48 k-points, spin-polarised, 6 steps): 15 s on 16 vCPUs (AMD EPYC).", "PBEsol+U single point with band energies, 2 runs (16 atoms, 168 k-points, spin-polarised): 63 s (bands at 52 k-points) and 68 s (bands at 132 k-points) on 4 vCPUs (Intel Xeon Platinum 8488C).", "PBEsol+U DFPT permittivity and Born charges with their ground state (16 atoms, 75 k-points, 144-point k-mesh for the field's response in a reduced basis, spin-polarised): 3.1 min on 16 vCPUs (AMD EPYC).", "phono3py and FourPhonon, phonon Boltzmann transport with three-phonon scattering and randomly sampled four-phonon processes, after a fit of force constants to given forces (8 atoms, 1,089 three-phonon q-points): 3.4 min on 16 vCPUs (AMD EPYC).", "Together these used 8.3 vCPU-hours and 14 s of an H100."]}}